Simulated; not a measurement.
{"fragment": "SiHI2", "formula": "SiHI2", "covered_by": "(Cp)*, 3 in the cell, or 1.9 a nm²", "abbreviations": {"Cp": "cyclopentadienyl, C5H5"}, "face": "NiSi(111)", "about": "Part of a network of reactions for the thermal atomic layer deposition of NiSi on itself. The slab was cut from the crystal at rev-vdW-DF2's lattice (a = 5.156, b = 3.364, c = 5.600 Å), and is 8.2 Å thick, with its lowest 57% of atoms held and Ni and Si outermost. In rev-vdW-DF2 it had the lowest surface energy, by only 1 to 3%, of 39 endings of 9 low-index faces that aren't polar, each in its smallest cell, at chemical potentials midway between those of the film's equilibria with its two neighbouring solids. In rev-vdW-DF2's tests of this slab with Cl, CO and an adatom, a finer k-mesh than the energies' moved an energy of adsorption by up to 0.01 eV (0.8%), a wider cell (where the site was the same) by 0.009 eV (0.7%), and more held layers by 0.03 eV (2.3%), where the percentages are of those energies' mean size.", "method": "Plane-wave PAW DFT in our DFT code. rev-vdW-DF2 made the structures and vibrations, from starts that learned potentials proposed, and r²SCAN+rVV10, optB88-vdW and RPBE are single points on those structures. optB88-vdW is close kin to rev-vdW-DF2, so their agreement shows little. RPBE has no dispersion, so it binds large fragments too weakly, to the slab and to each other. A star marks what is adsorbed. Energies are electronic, with no zero-point energy unless they say so. PET-MAD ran with D3 dispersion. The slab is Ni56Si64, with its lowest 68 atoms held, in a cell of 1.54 nm² by 25 Å, with a dipole correction. Its k-mesh is 2×2 shifted for structures and 3×3 shifted for energies, which are extrapolated from a Gaussian smearing of 0.2 eV. Each energy had a search for lower electronic states. rev-vdW-DF2's also tested for a magnet, and the other methods have spin only where it found one. In a bond or a structure the slab's atoms are marked (s) and the layer's (l), and z is from the slab's highest atom under the layer alone. Atoms count as bonded within 1.22 times the sum of their covalent radii plus 0.1 Å, and hollows of different stacking aren't told apart. Wavenumbers are with the slab held still, so by the reduced mass the stretch of a bond to one of its atoms is too low, by up to about half where that atom is much the lighter. The layer is held still too, so the stretch of a heavy atom's bond to one of its light atoms can be several times too low. The layer's copies are spectators, and whatever the equation names is added to them. Every structure has that same count, which stay whole on the slab but are arranged anew, and its energy is taken against the layer alone, as its own search arranged it, which needn't be the lowest way. What is added can squeeze the spectators into the rest of a small cell, which can cost more than on a wide face at this coverage. Only a metal atom that is added, bare or in a complex, may bond to spectators, and not if one of its ligands is their like. Any other bond to one counts as another species, and so as another step. Whether such a layer would form, or last at a process's temperature, isn't tested here.", "the_layer_alone_in_rev-vdW-DF2": {"copies_by_their_bonds": {"C to 1 Si (×3)": 3}}, "known_errors": ["Against 9 binding energies of H, O and small molecules on Ru, Rh and Ir, derived from measurements, the mean absolute error was 0.33 eV (29% of the mean size) in rev-vdW-DF2, 0.49 (43%) in r²SCAN+rVV10, 0.33 (29%) in optB88-vdW and 0.29 (25%) in RPBE. In rev-vdW-DF2, all of them were too strong. RPBE's error is mostly that of NH₃ and two alkanes, which it binds too weakly or not at all. In rev-vdW-DF2, 7 differences between them of over 0.2 eV (0.61 on average) were 25% off, and 100% had the right sign. So rev-vdW-DF2 missed our pass mark (0.2 eV and 25%, with differences under 50% off and 85% right in sign). Trends between faces are barely tested. No measured case had a halogen, a precursor or a large ligand, or was on Mo or a compound.", "That check is of clean faces. Among spectators only two values were checked, water's binding among O on Ru and CO's barrier to burning among O on Rh (with 0.44 of a layer, against the measured 0.5), and the mean absolute error was 0.18 eV (20% of the mean size) in rev-vdW-DF2, 0.33 (37%) in r²SCAN+rVV10, 0.18 (21%) in optB88-vdW and 0.27 (30%) in RPBE. These are too few for a pass.", "A lower arrangement may exist. A fragment that is no step's reactant has seldom had such a start.", "Of 161 random states and tops on covered faces, a search twice as long from another seed found one lower by over 0.1 eV for 29 (18%), by 1.12 eV at most, and only a higher one for 25. It found one for 1 of the 2 that had none.", "In 14 random cases with no spin in the narrower cells, VASP's r²SCAN+rVV10 gave the saddles' heights over their two ends within 0.008 eV of this program's on average (1.0% of their mean size), and 0.04 eV at worst."], "search": "The learned potential PET-MAD relaxed 120 starts, and then 64 changes to the lowest. Some were set aside, as it broke up (32 starts); it bonded to a spectator (4 starts). Another learned potential relaxed the lowest again. DFT relaxed 4 of the proposed structures.", "reaction": "2 HI(g) + SiH4(g) → SiHI2* + 2.5 H2(g)", "its_energy_eV": {"covered": {"rev-vdW-DF2": -2.91, "r²SCAN+rVV10": -3.05, "optB88-vdW": -3.01, "RPBE": -1.71, "range": "1.34 eV, 50% of their mean size (0.14 eV without RPBE)", "signs": "agree"}}, "in_rev-vdW-DF2": {"bonded": "Si to 1 Ni and 1 Si; I to 1 Si", "bonds_to_the_slab_Å": {"Si2–Ni(s)": [2.21], "Si2–Si(s)": [2.92], "I4–Si(s)": [2.91]}, "own_bonds_Å": {"I1–Si2": 2.53, "Si2–H3": 1.51, "Si2–I4": 2.65}, "bader_charge_e": -0.16, "bader_charges_e": {"I1": -0.49, "Si2": 1.38, "H3": -0.63, "I4": -0.41}, "work_function_eV": {"the_layer_alone": 3.72, "with_it": 4.18}, "wavenumbers_cm-1": "27 28 34 58 61 88 220 262 348 646 694 2046", "to_the_nearest_spectators_Å": ["Si2–H(l) 2.84", "I4–H(l) 3.19", "I1–H(l) 3.20"], "structure_Å": "I1 0.00 0.00 3.62; Si2 1.89 0.59 2.05; H3 3.07 0.04 2.81; I4 2.38 3.13 2.63; Ni(s) 1.70 0.37 -0.14; Si(s) 3.03 2.25 -0.06; H(l) 1.74 -2.23 2.38; H(l) 4.58 5.36 2.01; H(l) -2.95 0.18 2.40"}, "notes": ["So that value says nothing of the layer's effect, and isn't given."], "run_times": ["a search for a fragment's layers with the learned potential PET-MAD (200 atoms): 3,803 s on 16 vCPUs (AMD EPYC).", "anneals by molecular dynamics, and relaxations with a learned potential, and not DFT (150 atoms): 98 s on one shared H100.", "relaxations with a learned potential, and not DFT, 2 runs (150 to 154 atoms): 2 s each on one shared H100.", "rev-vdW-DF2 relaxation of a slab in our DFT code, 8 runs (150 to 154 atoms): 101 to 467 s each on 16 vCPUs (AMD EPYC, Intel Xeon).", "rev-vdW-DF2 single point on a slab in our DFT code, with a search for lower electronic states, 5 runs (150 to 154 atoms): 44 to 1,449 s each on 16 vCPUs (AMD EPYC, Intel Xeon).", "a search for a fragment's poses with the learned potential PET-MAD (124 atoms): 682 s on 16 vCPUs (AMD EPYC).", "a search for a fragment's poses among spectators with the learned potential PET-MAD (154 atoms): 1,578 s on 16 vCPUs (Intel Xeon).", "r²SCAN+rVV10 single point on a slab in our DFT code, with a search for lower electronic states, 2 runs (150 to 154 atoms): 278 to 318 s each on 16 vCPUs (AMD EPYC).", "optB88-vdW single point on a slab in our DFT code, with a search for lower electronic states, 2 runs (150 to 154 atoms): 173 to 192 s each on 16 vCPUs (Intel Xeon).", "RPBE single point on a slab in our DFT code, with a search for lower electronic states, 2 runs (150 to 154 atoms): 94 to 289 s each on 16 vCPUs (AMD EPYC, Intel Xeon).", "rev-vdW-DF2 force constants of an adsorbate by finite differences in our DFT code (154 atoms): 1,720 s on 16 vCPUs (Intel Xeon)."]}